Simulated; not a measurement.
{"formula": "CaAg2S2", "space_group": "P-3m1", "property": "band gap under pressure", "method": {"name": "r²SCAN, from cells of slightly less and more volume with the shape and atoms relaxed, at 0 K", "program": "dft", "known_error": "In our tests of r²SCAN on nine mostly stiff crystals without moments, the gap's dE/d ln V was on average 1.0 eV from the measured one and its dE/dP 7 meV per GPa, though a soft crystal's error per GPa can be many times that."}, "notes": ["The remaining notes are on the crystal's structure and ground state.", "r²SCAN puts Cu's and Ag's filled d levels too high, so such a compound's gap is typically 0.6 to 1.1 eV too narrow, and can close."], "values": {"gap_slope_with_pressure_meV_per_GPa": 25.1, "gap_slope_with_log_volume_eV": -1.65, "least_direct_gap_slope_with_log_volume_eV": -1.4, "hydrostatic_bulk_modulus_GPa": 66.0}, "structure": {"cell": {"a": 4.175, "c": 6.862}, "sites": [["Ag", "2d", "1/3", "2/3", 0.3811], ["Ca", "1a", 0, 0, 0], ["S", "2d", "1/3", "2/3", 0.7755]], "relaxed_in": "r²SCAN", "starting_structure": "a calculated one, made by putting other elements into a structure from the Materials Project or the Crystallography Open Database and relaxing it with the learned potential PET-OMat"}, "ground_state": {"method": "r²SCAN", "program": "dft", "energy_above_hull_meV_per_atom": 21, "band_gap_eV": 1.28, "magnetic_order": "none"}, "notes_on_the_results": {"notes": ["With 2% less and more volume (steps of 0.02 in ln V), and the shape and atoms relaxed, the pressure changes by +1.38 and −1.26 GPa, which is a bulk modulus of 66.0 GPa. Each 1% of volume changes a by 0.31% and c by 0.37%.", "The r²SCAN gap changes by +33 meV when squeezed and by −33 meV when stretched, so dE/d ln V is −1.65 eV and dE/dP is 25.1 meV per GPa.", "The least direct gap changes by +28 meV when squeezed and by −28 meV when stretched, so its dE/d ln V is −1.40 eV and its dE/dP is 21.3 meV per GPa."]}, "run_times": {"this_property": ["r²SCAN relaxation in a fixed cell, 5 runs (5 atoms, 450 k-points): from 8 s (1 step) to 14 s (4 steps) on 4 vCPUs (AMD EPYC), summing to 56 s.", "r²SCAN single point with band energies, 3 runs (5 atoms, 144 k-points): from 7 s (bands at 47 k-points) to 8 s (bands at 48 k-points) on 4 vCPUs (AMD EPYC), summing to 22 s.", "Together these used 5.2 vCPU-minutes."]}}